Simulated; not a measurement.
{"formula": "CsFeMo2O8", "space_group": "P-3", "property": "phonon spectrum", "method": {"name": "harmonic phonons by finite displacements in r²SCAN+U", "program": "The DFT code for the forces and phonopy 4.13 for the interpolation, with our own scripts for the force constants and sums", "known_error": "In our tests of r²SCAN on magnetic insulators, mostly with a U, the highest optical frequency at Γ, without any longitudinal shift, was typically 1% from the measured one and at worst 35% (17 crystals), and the entropy, which lacks the spins' part, up to 22% too low (4)."}, "notes": ["The force constants are from frozen waves at 8 distinct wavevectors, on a superlattice that is at least 11 Å across.", "Its magnetic state has less symmetry than its space group, as has any distortion that comes with it, which can split modes, and where it makes two kinds of one named point, the softer is listed.", "The LO–TO splitting is from Born charges and ε∞ found by perturbation theory with PBEsol+U, on the crystal as relaxed in PBEsol+U, with a U of 3.5 eV on Fe and 4.38 eV on Mo, so the longitudinal modes and the highest frequency are less sure than the rest.", "The sums over the modes are given whether or not the crystal survives to each temperature, and leave out anharmonicity, thermal expansion and the spins' part.", "An instability between the calculated wavevectors could be missed, as could a weak one to a uniform strain.", "The Debye temperature is that of a Debye spectrum with the same mean frequency, and can lie far from the usual one, which rests on the sound waves.", "The dispersion's lines are in the reciprocal axes of the conventional cell, and run from Γ up to the wave that doubles the primitive cell. A point with * is interpolated, which is least sure for the lowest branches, and can make a real mode imaginary. At ζ = 0 the longitudinal modes have their shift for that direction. The moments make some equivalent directions unlike. Each line is only one of those, and its indices don't say which.", "The remaining notes are on the crystal's structure and ground state.", "In our tests on oxides, the gap in r²SCAN with a U missed measured ones by 0.5 eV on average, and was about as often too wide as too narrow.", "r²SCAN+U can choose the wrong magnetic order, or give one to a crystal that really has none."], "values": {"has_imaginary_modes": false, "highest_frequency_cm-1": 967, "optical_frequencies_at_gamma_cm-1": [59, 60, 61, 61, 71, 104, 149, 149, 155, 155, 175, 217, 228, 228, 262, 303, 304, 332, 333, 357, 362, 363, 373, 384, 384, 771, 771, 792, 792, 873, 954, 959, 965], "frequencies_at_zone_boundary_cm-1": {"A": [37, 37, 37, 42, 43, 60, 60, 67, 111, 144, 144, 161, 161, 177, 217, 230, 230, 262, 306, 306, 329, 330, 357, 359, 361, 387, 387, 407, 771, 771, 792, 792, 948, 957, 960, 967], "M": [44, 50, 58, 58, 63, 78, 105, 115, 125, 130, 152, 162, 174, 193, 222, 227, 233, 281, 285, 287, 309, 332, 343, 349, 363, 375, 394, 401, 776, 797, 813, 878, 894, 952, 959, 967], "L": [44, 55, 59, 60, 68, 73, 106, 111, 127, 135, 152, 163, 170, 189, 220, 227, 234, 282, 285, 285, 310, 332, 349, 349, 364, 377, 389, 396, 775, 797, 816, 883, 884, 953, 959, 963]}, "dispersion_cm-1": {"(ζ, 0, 0)": {"ζ = 0": [0, 0, 0, 59, 60, 61, 63, 71, 104, 149, 151, 155, 155, 175, 217, 228, 262, 264, 303, 327, 332, 333, 357, 362, 363, 373, 384, 404, 771, 771, 792, 873, 926, 954, 959, 965], "ζ = 1/4*": [32, 36, 49, 62, 64, 70, 77, 95, 104, 136, 142, 162, 174, 194, 205, 230, 254, 267, 297, 311, 322, 338, 348, 352, 363, 370, 391, 402, 773, 792, 796, 875, 908, 955, 959, 966], "ζ = 1/2": [44, 50, 58, 58, 63, 78, 105, 115, 125, 130, 152, 162, 174, 193, 222, 227, 233, 281, 285, 287, 309, 332, 343, 349, 363, 375, 394, 401, 776, 797, 813, 878, 894, 952, 959, 967]}, "(ζ, ζ, 0)": {"ζ = 0": [0, 0, 0, 59, 60, 61, 63, 71, 104, 149, 151, 155, 155, 175, 217, 228, 262, 264, 303, 327, 332, 333, 357, 362, 363, 373, 384, 404, 771, 771, 792, 873, 926, 954, 959, 965], "ζ = 1/3*": [55, 55, 56, 58, 95, 96, 105, 120, 120, 134, 134, 149, 191, 195, 195, 239, 256, 256, 295, 306, 306, 319, 337, 338, 369, 382, 383, 401, 792, 792, 811, 885, 885, 955, 955, 964], "ζ = 1/2": [44, 50, 58, 58, 63, 78, 105, 115, 125, 130, 152, 162, 174, 193, 222, 227, 233, 281, 285, 287, 309, 332, 343, 349, 363, 375, 394, 401, 776, 797, 813, 878, 894, 952, 959, 967]}, "(0, 0, ζ)": {"ζ = 0": [0, 0, 0, 59, 60, 61, 61, 85, 104, 149, 149, 155, 155, 177, 217, 228, 228, 263, 303, 304, 332, 333, 357, 362, 363, 384, 384, 406, 771, 771, 792, 792, 944, 954, 961, 965], "ζ = 1/4*": [21, 21, 24, 52, 53, 62, 62, 76, 108, 146, 146, 158, 159, 177, 217, 229, 229, 263, 304, 305, 331, 332, 357, 360, 362, 385, 386, 406, 771, 771, 792, 792, 946, 956, 961, 966], "ζ = 1/2": [37, 37, 37, 42, 43, 60, 60, 67, 111, 144, 144, 161, 161, 177, 217, 230, 230, 262, 306, 306, 329, 330, 357, 359, 361, 387, 387, 407, 771, 771, 792, 792, 948, 957, 960, 967]}}, "density_of_states": {"bin_width_cm-1": 50, "percent_of_modes": [5, 15, 11, 9, 7, 7, 12, 12, 1, 0, 0, 0, 0, 0, 0, 6, 2, 4, 1, 8]}, "mean_frequency_cm-1": 358, "mean_frequency_by_element_cm-1": {"Cs": 57, "Fe": 241, "Mo": 297, "O": 426}, "debye_temperature_of_the_mean_frequency_K": 688, "widest_gap_cm-1": 364, "branch_groups": [{"branches": 28, "range_cm-1": [0, 407], "kinetic_energy_percent": {"O": 61, "Mo": 17, "Cs": 11, "Fe": 11}}, {"branches": 8, "range_cm-1": [771, 967], "kinetic_energy_percent": {"O": 85, "Mo": 15}}], "zero_point_energy_meV_per_atom": 66.7, "vibrational_free_energy_meV_per_atom": {"50 K": 66, "100 K": 63, "200 K": 49, "298 K": 27, "600 K": -76, "1000 K": -267}, "vibrational_entropy_J_per_K_mol_atoms": {"50 K": 3.5, "100 K": 8.7, "200 K": 17.9, "298 K": 24.9, "600 K": 39.6, "1000 K": 51.6}, "isochoric_heat_capacity_J_per_K_mol_atoms": {"50 K": 5.3, "100 K": 10.3, "200 K": 16.0, "298 K": 19.0, "600 K": 22.8, "1000 K": 24.1}, "isochoric_specific_heat_at_298_K_J_per_g_K": 0.447, "mean_on_site_force_constant_N_per_m": {"Cs": 28, "Fe": 230, "Mo": 974, "O": 259}, "rms_displacement_along_one_axis_at_298_K_Å": {"Cs": 0.151, "Fe": 0.111, "Mo": 0.109, "O": 0.148}, "rms_displacement_along_one_axis_at_0_K_Å": {"Cs": 0.049, "Fe": 0.043, "Mo": 0.038, "O": 0.069}, "rms_displacement_by_axis_at_298_K_Å": {"Cs": {"c": 0.144, "perpendicular to c": 0.154}, "Fe": {"c": 0.144, "perpendicular to c": 0.09}, "Mo": {"c": 0.129, "perpendicular to c": 0.097}, "O": {"c": 0.166, "perpendicular to c": 0.138}}}, "structure": {"cell": {"a": 5.567, "c": 8.219}, "sites": [["Cs", "1a", 0, 0, 0], ["Fe", "1b", 0, 0, 0.5], ["Mo", "2d", "1/3", "2/3", 0.2928], ["O", "2d", "1/3", "2/3", 0.083], ["O", "6g", 0.0882, 0.3248, 0.3577]], "relaxed_in": "r²SCAN+U (U = 2.5 eV on Fe and 2.7 eV on Mo)", "starting_structure": "a calculated one from the Materials Project"}, "ground_state": {"method": "r²SCAN+U", "program": "dft", "energy_above_hull_meV_per_atom": 0, "magnetic_order": "antiferromagnetic"}, "notes_on_the_results": {"notes": ["The optical frequencies at Γ are without the shift of the longitudinal modes, which takes none above the highest.", "The zone's boundary is listed only where a wave doubles the cell. The softest mode there has 51% of its kinetic energy on Mo, 33% on O and 16% on Fe, and moves the atoms mostly perpendicular to c.", "The forces are those of its calculated antiferromagnetic order at 0 K."]}, "run_times": {"this_property": ["r²SCAN+U single point, 2 runs (24 atoms, 48 k-points, spin-polarised): 19 to 20 s each on 16 vCPUs (AMD EPYC).", "r²SCAN+U single point, 176 runs (spin-polarised): from 11 s (24 atoms, 48 k-points) to 43 s (48 atoms, 24 k-points) on 16 vCPUs (AMD EPYC), summing to 89 min.", "PBEsol+U single point, 2 runs (24 atoms, spin-polarised): 9 s (24 k-points) and 22 s (96 k-points) on 16 vCPUs (AMD EPYC).", "PBEsol+U relaxation (24 atoms, 24 k-points, spin-polarised, 7 steps): 20 s on 16 vCPUs (AMD EPYC).", "PBEsol+U single point with band energies, 2 runs (24 atoms, 96 k-points, spin-polarised): 34 s (bands at 60 k-points) and 48 s (bands at 124 k-points) on 16 vCPUs (AMD EPYC).", "PBEsol+U DFPT permittivity and Born charges with their ground state (24 atoms, 45 k-points, further k-points of its own for the field's response, spin-polarised): 70 s on 16 vCPUs (AMD EPYC).", "phonopy, phonon spectrum and thermal properties from given force constants (12 atoms): 4 s on 4 vCPUs (AMD EPYC).", "phonopy, phonon density of states from given force constants (12 atoms): 2 s on 4 vCPUs (AMD EPYC).", "phonopy, phonon dispersion from given force constants (12 atoms): 2 s on 4 vCPUs (AMD EPYC).", "Together these used 25 vCPU-hours."]}}